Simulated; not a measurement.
{"formula": "K6Mg2O5", "space_group": "C2/m", "property": "effective masses", "method": {"name": "r²SCAN without spin–orbit coupling or phonons, as the bare bands' conductivity masses, averaged over each edge's carriers at 300 K", "program": "The DFT code and BoltzTraP2 26.3.1", "known_error": "We have no test on bands as narrow as its holes', whose masses depend strongly on the functional, and whose real carriers often hop as small polarons, while in our tests the electrons' masses of 12 semiconductors were 8% off HSE06's."}, "notes": ["A carrier's mass is the harmonic mean over directions.", "The distance to the next band is the least at one k-point, among the states within 0.1 eV of the edge.", "A density-of-states mass gives the effective density of states at 300 K, and can lie under the conductivity mass where a band isn't parabolic.", "Values are capped at 50 mₑ. A heavier mass is only rough, and the interpolation's noise can make it far too light.", "The remaining notes are on the crystal's structure and ground state.", "The gap in r²SCAN is typically 20 to 30% too narrow, by our tests."], "values": {"electron_mass_mₑ": 0.46, "electron_masses_by_direction_mₑ": {"at 8° from [101]": 0.42, "at 9° from [10−1]": 0.47, "along b": 0.5}, "electron_density_of_states_mass_mₑ": 0.45, "effective_density_of_conduction_states_at_300_K_per_cm3": 7.6e+18, "conduction_bottom_at": "Γ", "distance_to_the_next_conduction_band_eV": 2.1, "hole_mass_mₑ": 17, "hole_masses_by_direction_mₑ": {"at 11° from [101]": 9.0, "at 11° from [10−1]": 17, "along b": "over 50"}, "hole_density_of_states_mass_mₑ": 15, "effective_density_of_valence_states_at_300_K_per_cm3": 1.5e+21, "valence_top_at": "Γ", "distance_to_the_next_valence_band_eV": 0.02}, "structure": {"cell": {"a": 6.594, "b": 12.006, "c": 6.651, "beta": 94.36}, "sites": [["K", "4g", 0, 0.2343, 0], ["K", "4h", 0, 0.2284, 0.5], ["K", "4i", 0.3391, 0, 0.3256], ["Mg", "4i", 0.2092, 0, 0.8179], ["O", "2a", 0, 0, 0], ["O", "8j", 0.187, 0.3656, 0.2789]], "relaxed_in": "r²SCAN", "starting_structure": "a calculated one from the Open Quantum Materials Database"}, "ground_state": {"method": "r²SCAN", "program": "dft", "energy_above_hull_meV_per_atom": 86, "magnetic_order": "none"}, "notes_on_the_results": {"notes": ["Holes, whose edge lies at Γ: 9.03 mₑ at 11° from [101], 17.0 at 11° from [10−1] and 110 along b, with a harmonic mean of 16.8. Their density-of-states mass, with all bands and valleys, is 15.0 mₑ. At the edge's own wavevector, the next band lies 0.05 eV lower. Among the states within 0.1 eV of the edge, that vertical distance falls to about 0.02 eV.", "The remaining notes are on the crystal's structure and ground state.", "The crystal's relaxation began in space group Cm with 13 atoms in the primitive cell, and ended within 0.03 Å of the higher symmetry of space group C2/m."]}, "run_times": {"this_property": ["r²SCAN single point with band energies, 5 runs (13 atoms, 36 k-points): from 11 s (bands at 64 k-points) to 25 s (bands at 320 k-points) on 16 vCPUs (Intel Xeon), summing to 98 s.", "r²SCAN single point with band energies, 2 runs (13 atoms, 36 k-points): 9 s (bands at 1 k-point) and 33 s (bands at 42 k-points) on 4 vCPUs (Intel Xeon).", "BoltzTraP2, band interpolation and Boltzmann transport (13 atoms, 9 bands, 465 irreducible k-points): 22 s on 4 vCPUs (AMD EPYC).", "Together these used 30 vCPU-minutes."]}}